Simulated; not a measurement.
{"formula": "Ni6InP", "space_group": "R-3m", "property": "magnetic moments under pressure", "method": {"name": "r²SCAN, from cells of slightly less and more volume with the shape and atoms relaxed, at 0 K", "program": "dft", "known_error": "In our tests of r²SCAN on three strongly magnetic metals, the net moment's fall with pressure was within 12% of the measured one in two of them, but three times too small in YFe₂, and in 29 crystals whose d ln m/d ln V was 1 or more, another meta-GGA found no magnetic order in half, and typically differed by a factor of two in the rest."}, "caution": "The crystal's structure or ground state is in some doubt; see the notes after the results.", "values": {"log_moment_slope_with_log_volume": 11.3, "hydrostatic_bulk_modulus_GPa": 179}, "structure": {"cell": {"a": 4.007, "c": 20.027}, "sites": [["Ni", "6c", 0, 0, 0.136], ["Ni", "6c", 0, 0, 0.2593], ["Ni", "6c", 0, 0, 0.3946], ["In", "3a", 0, 0, 0], ["P", "3b", 0, 0, 0.5]], "relaxed_in": "r²SCAN", "starting_structure": "a calculated one from the Alexandria database"}, "ground_state": {"method": "r²SCAN", "program": "dft", "energy_above_hull_meV_per_atom": 114, "magnetic_order": "antiferromagnetic", "kind_of_order_is_decided_in_this_method": false}, "notes_on_the_results": {"notes": ["With 2% less and more volume (steps of 0.02 in ln V), and the shape and atoms relaxed, in the same magnetic order, the pressure changes by +3.76 and −3.41 GPa, which is a bulk modulus of 179 GPa. Each 1% of volume changes a by 0.27% and c by 0.46%.", "The integral of the spin density's size, which is 0.15 μB per atom, changes by −25.80% when squeezed and by +19.33% when stretched, so d ln m/d ln V is 11.28.", "The remaining notes are on the crystal's structure and ground state.", "The magnetic order is undecided, since the lowest states are too close to rank with confidence. DFT often gives a metal weak moments that the real one lacks, so this one's may not be real."]}, "run_times": {"this_property": ["r²SCAN relaxation in a fixed cell, 5 runs (8 atoms, 864 k-points, spin-polarised): from 14 s (1 step) to 64 s (4 steps) on 16 vCPUs (Intel Xeon), summing to 2.8 min."]}}